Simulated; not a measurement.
{"title": "Selective deposition: binding and first reactions of HfCp₂Cl₂ [dichlorobis(cyclopentadienyl)hafnium] on amorphous HfO₂ with 6.7 OH per nm²", "notation": "A star marks what is bound to the surface. Cp is cyclopentadienyl.", "series": [{"series": "Selective deposition: HfCp₂Cl₂ [dichlorobis(cyclopentadienyl)hafnium] on each surface", "what_changes": "the surface"}, {"series": "Selective deposition: each precursor on amorphous HfO₂ with 6.7 OH per nm²", "what_changes": "the precursor"}], "method": {"slab": "The slab was cut from a glass that the learned potential PET-MAD-S 1.6 quenched from the melt, and that r²SCAN+rVV10 relaxed to zero stress. Its lower part is held, and carries three split water molecules. That potential placed the water, and annealed the slab, and r²SCAN+rVV10 then chose among several forms. For this record DFT relaxed all but the 49 held atoms of the slab's 105 (Hf₂₈H₁₄O₆₃), in a periodic cell of 11.05 by 10.82 Å at 92° (1.19 nm²) that is 35 Å high.", "dft": "Plane-wave PAW DFT, with a cutoff of 540 eV (around which the plane waves fade out), the Γ point alone, Gaussian smearing of 0.01 eV and a dipole correction. Each gas is one molecule in a box, at the same cutoff. Structures were converged on r²SCAN+rVV10's own forces, to 0.03 eV/Å unless a doubt says otherwise, by our optimiser, in which a learned potential only chooses the next point. Each energy is then a single point with a search for lower electronic states, magnetic ones included. The values in HSE06-D3(BJ), optB88-vdW, rev-vdW-DF2 and ωB97M-V are such single points on r²SCAN+rVV10's structures, and not those methods' own minima or saddles.", "search_for_poses": "Poses of the whole molecule were proposed by the learned potential PET-MAD-S 1.6.0 and another learned potential, from 240 starts and by brief heating. DFT relaxed 7 of the lowest. The bound state is the lowest that stayed whole, of those and of the reactions' own starts, and a lower one may exist.", "search_for_reactions": "The sorts of reaction were chosen by rule, from the molecule's groups and the face's sites. Each was searched with the potential PET-MAD (PET-MAD-S 1.6, learned from r²SCAN without spin), with D3(BJ) added, from many docked starts at a few sites of each kind and from the lowest poses, by climbing from half-made bonds and by driving them. A second search with a learned potential proposed further paths. DFT followed the likeliest paths of the likeliest sorts, going by their tops and by how firmly their products are held. A product is its own path's, and a lower one may lie at another site. A saddle has a negative curvature in DFT, and was followed down on both sides. No barrier was searched for between the gas, the bound state and a path's own start. A lower path, or another reaction altogether, may exist.", "warnings": "The optimiser's points go through the program's interface for dynamics, which can warn of a trajectory's energy whenever the search jumps to an unrelated structure. A real change of electronic state at a given structure shows against its single point, and is then listed as a doubt.", "states": "All of these are r²SCAN+rVV10's, unless a key names another method. An atom's number is its place in the cell, and a bonded neighbour is any atom within about 1.3 times the sum of the covalent radii, which at a saddle can be a mere contact. Energies count from the surface before the step, with any arriving gas far away. An imaginary wavenumber is from DFT's curvature along a direction that the optimiser's model gave, so its size is a lower limit. A slab's gap and edges are those of the whole thin slab at its k-points, surface states and underside included, so they aren't the material's own. Where a molecule has no bound empty level, its LUMO is a state of its box. The dipole is the whole cell's, and is positive where its positive end is on top. Lists of vibrations hold the other atoms still, and so can give a smaller imaginary one. Positions are those of the molecule and the atoms that hold it, with the vacuum along +z."}, "known_errors": ["This method's transition states missed our check against measurements: r²SCAN+rVV10 put 18 of 19, mostly of small molecules on silicon and metals, lower against the gas than experiments do, and was off by 0.38 eV on average (76% of their mean size, or 3.7 decades in a rate at 250 °C), and rev-vdW-DF2 by 0.30 eV (59%). A second check judged r²SCAN+rVV10's mean errors by pass marks that we fixed beforehand. Its measurements are mostly of small molecules, and its desorptions mostly of weakly bound ones, near 200 K. The 55 free-energy barriers to desorption from metals were 22% off, mostly too high, which passes, but is no better than guessing one value for all (rev-vdW-DF2 was 30% off, mostly too low, and misses). Without Au and Ag r²SCAN+rVV10's error is 32%, which would miss. The 31 on bare oxides and graphite were 18% off, which passes (rev-vdW-DF2 was 29% off, and misses). The 20 prefactors of desorption were 1.5 decades off, mostly too high, which only just passes, but is no better than guessing one value for all. The 16 free-energy barriers to a first reaction on metals were 26% off, mostly too low, which misses (rev-vdW-DF2 was 26% off, mostly too low, and misses). The 14 free-energy barriers to a layer's decomposition on metals were 51% off, mostly too high, which misses, and is no better than guessing one value for all (rev-vdW-DF2 was 50% off, and misses). The worst was four times too high, in a perfect layer that left its fragments no free site, and 3 more layers gave no value. The 10 chances that a precursor reacts at a collision were 4.2 decades off, too high in 8, which misses, and is no better than guessing one value for all (rev-vdW-DF2 was 4.0 decades off, too high in 8, and misses). About half of those references are our estimates from the dose that saturates a face, whereas the calculation is for its best site. The 12 chances that H₂ or CH₄ reacts at a collision with a metal were 1.6 decades off, too high in 12, which passes (rev-vdW-DF2 was 1.0 decades off, too high in 10, and passes). The 43 full layers' densities were 27% off, which misses. On metals the outcome was right for 42 of 43 molecules that react on heating, and 18 of 27 that leave whole, which misses. Another 5 of its slowest cases hadn't ended. No rate was checked for a precursor of Mo, Ru or Hf, on a native oxide, or for any precursor on a layer.", "In r²SCAN+rVV10, 39 bound states moved by 0.02 eV on average (1% of the binding), and by 0.2 eV at most. The tops of 34 fastest reactions moved by 0.11 eV (11% of the barrier): four were lower by 0.1 to 0.5 eV, and three were higher, the worst by 0.8 and 1.2 eV. Once a slower reaction's top fell by 0.5 eV, which made it the fastest. Both searches share their potentials and their rules for sites, so they can miss the same path.", "Outside the rates, energies are electronic ones, extrapolated to no smearing, with no zero-point, thermal or entropy terms and no spin–orbit coupling. They hold for this slab and coverage, and the slab's size wasn't varied for this case.", "The face is one ideal slab, without steps, defects or impurities other than any that its description names, and it carries one such molecule in each cell.", "These are calculated steps on ideal slabs, and no forecast of whether or where a film grows, even where the methods agree. A rule that we built on such steps called 22 of 50 published cases of selective deposition rightly (44%), where always saying “no selectivity” gets 25."], "doubts": ["This is one patch of 1.2 nm² of one glass, whose sites differ from each other and from other patches'."], "binding": {"value": {"quantity": "adsorption energy, which is negative where it binds. With its sign turned it's the barrier to desorption, if none lies in the way of adsorption", "eV": {"r²SCAN+rVV10": -1.34, "HSE06-D3(BJ)": -1.7, "optB88-vdW": -1.5, "rev-vdW-DF2": -1.17, "ωB97M-V": -1.51}, "agreement": "The slab's 5 methods with dispersion agree on the sign, and span 0.53 eV, or 40% of r²SCAN+rVV10's value."}, "relaxed_poses_above_the_lowest_in_r²SCAN+rVV10_eV": "0.00 (it reacted), 0.11, 0.11, 0.11, 0.12, 0.19, 0.21. These are the relaxations' own energies, before any search for a lower magnetic state.", "held_by": "1 hydrogen bond between its Cl and the face's H", "shortest_distances_Å": {"its Cl to the face's H": 2.49}, "states": {"the surface alone": {"bonded_neighbours_Å": {"Hf73": "O59 1.95, O63 2.05, O76 2.08, O77 2.09, O66 2.20, O67 2.23", "H99": "O72 0.96"}, "bader_charges_e": {"Hf73": 2.67, "H99": 0.59}, "gap_eV": {"r²SCAN+rVV10": 4.29, "HSE06-D3(BJ)": 5.31}, "band_edges_from_the_vacuum_eV": {"r²SCAN+rVV10": {"highest_filled": -5.69, "lowest_empty": -1.4}, "HSE06-D3(BJ)": {"highest_filled": -6.39, "lowest_empty": -1.07}}, "dipole_e_Å": 0.45}, "the free molecule": {"bonded_neighbours_Å": {"Hf106": "Cl128 2.40, Cl127 2.40, 10 C at 2.48 to 2.53", "Cl127": "Hf106 2.40", "Cl128": "Hf106 2.40"}, "bader_charges_e": {"Hf106": 2.25, "Cl127": -0.67, "Cl128": -0.67}, "homo_lumo_gap_eV": {"r²SCAN+rVV10": 3.87, "HSE06-D3(BJ)": 4.66}}, "the bound molecule": {"bonded_neighbours_Å": {"Hf73": "O59 1.97, O63 2.05, O76 2.07, O77 2.10, O66 2.19, O67 2.26", "H99": "O72 0.97", "Hf106": "Cl127 2.40, Cl128 2.43, 10 C at 2.47 to 2.53", "Cl127": "Hf106 2.40", "Cl128": "Hf106 2.43"}, "bader_charges_e": {"Hf73": 2.68, "H99": 0.6, "Hf106": 2.24, "Cl127": -0.67, "Cl128": -0.69, "sum over the atoms from the gas": 0.0}, "gap_eV": {"r²SCAN+rVV10": 3.04, "HSE06-D3(BJ)": 4.12}, "dipole_e_Å": 0.74}}, "vibrations": {"method": "r²SCAN+rVV10, harmonic, with imaginary wavenumbers written as negative", "moving_atoms": "C10H10Cl2Hf", "zero_point_energy_less_the_reactants_eV": 0.02, "wavenumbers_per_cm": [3245, 3237, 3227, 3223, 3216, 3215, 3207, 3206, 3190, 3183, 1476, 1470, 1468, 1463, 1396, 1393, 1392, 1383, 1298, 1290, 1149, 1146, 1105, 1094, 1090, 1084, 1045, 1044, 1041, 1030, 978, 946, 929, 924, 874, 866, 862, 859, 855, 850, 844, 834, 826, 820, 629, 625, 622, 617, 345, 312, 310, 302, 289, 282, 256, 243, 167, 152, 146, 137, 124, 77, 60, 50, 44, 38, 35, 21, 16]}, "positions_Å": "O59 6.99 -0.37 13.52; O63 8.85 1.70 14.15; O66 6.57 1.87 15.09; O67 8.25 -2.06 14.85; O72 5.08 2.78 17.63; Hf73 7.94 0.16 15.16; O76 9.94 -0.30 15.39; O77 6.55 -0.14 16.71; H99 5.72 2.76 18.36; Hf106 9.59 2.51 19.38; C107 11.32 1.26 20.63; C108 10.17 0.44 20.64; C109 9.92 0.02 19.31; C110 10.93 0.56 18.49; C111 11.78 1.35 19.29; H112 11.77 1.73 21.49; H113 9.56 0.20 21.50; H114 9.09 -0.59 18.98; H115 11.01 0.43 17.41; H116 12.63 1.92 18.94; C117 8.94 4.58 20.66; C118 10.23 4.20 21.07; C119 11.11 4.38 19.96; C120 10.34 4.86 18.88; C121 9.00 4.97 19.31; H122 8.05 4.53 21.27; H123 10.51 3.86 22.06; H124 12.17 4.19 19.96; H125 10.71 5.08 17.89; H126 8.17 5.28 18.69; Cl127 9.07 2.58 17.04; Cl128 7.33 1.95 20.08"}, "reactions": [{"sort": "exchange of its Cl with the face's O–H", "equation": "O–H* + HfCp₂Cl₂ → O–Hf(C₅H₅)₂Cl* + HCl", "reacting_bonds": {"where_the_path's_search_began": "at an OH bonded to one Hf, with the proton of a neighbour, an OH bonded to one Hf", "bonds_to_form": ["H104–Cl128", "Hf106–O100"], "bonds_to_break": ["O103–H104"], "pairs_that_the_search_drew_together": ["H101–O103"], "bonds_free_to_break_or_stay": ["Hf106–Cl128", "O100–H101"]}, "outcome": "Two saddles were found on the path.", "values": [{"quantity": "barrier, from the bound molecule to the highest saddle", "eV": {"r²SCAN+rVV10": 0.78, "HSE06-D3(BJ)": 0.9, "optB88-vdW": 0.82, "rev-vdW-DF2": 0.83, "ωB97M-V": 0.9}, "agreement": "The slab's 5 methods with dispersion span 0.12 eV, or 15% of r²SCAN+rVV10's value."}, {"quantity": "energy of the highest saddle, from the reactants apart", "eV": {"r²SCAN+rVV10": -0.56, "HSE06-D3(BJ)": -0.8, "optB88-vdW": -0.68, "rev-vdW-DF2": -0.34, "ωB97M-V": -0.62}, "agreement": "The slab's 5 methods with dispersion agree on the sign, and span 0.46 eV, or 82% of r²SCAN+rVV10's value."}, {"quantity": "reaction energy with all the products on the surface, from the reactants apart", "eV": {"r²SCAN+rVV10": -0.78, "HSE06-D3(BJ)": -1.02, "optB88-vdW": -0.91, "rev-vdW-DF2": -0.58, "ωB97M-V": -0.78}, "agreement": "The slab's 5 methods with dispersion agree on the sign, and span 0.44 eV, or 56% of r²SCAN+rVV10's value."}, {"quantity": "reaction energy with the by-product in the gas, from the reactants apart", "eV": {"r²SCAN+rVV10": -0.27, "HSE06-D3(BJ)": -0.49, "optB88-vdW": -0.38, "rev-vdW-DF2": -0.13, "ωB97M-V": -0.35}, "agreement": "The slab's 5 methods with dispersion agree on the sign, and span 0.36 eV, or 133% of r²SCAN+rVV10's value."}, {"quantity": "desorption energy of the by-product, which includes the surface's relaxation afterwards, with no barrier searched for", "eV": {"r²SCAN+rVV10": 0.51, "HSE06-D3(BJ)": 0.53, "optB88-vdW": 0.53, "rev-vdW-DF2": 0.46, "ωB97M-V": 0.43}, "agreement": "The slab's 5 methods with dispersion agree on the sign, and span 0.10 eV, or 20% of r²SCAN+rVV10's value."}], "notes": ["Where two minima follow each other on the path, the saddle between them wasn't located. They can differ in conformation or in bonding."], "states": [{"state": "the path's start", "is": "a minimum", "energy_eV": -0.93, "lengths_Å": {"H104–Cl128": 2.34, "Hf106–O100": 4.01, "O103–H104": 0.96, "H101–O103": 2.66, "Hf106–Cl128": 2.44, "O100–H101": 0.96}, "bonded_neighbours_Å": {"O100": "H101 0.96, Hf71 2.01", "H101": "O100 0.96", "O103": "H104 0.96, Hf55 1.97", "H104": "O103 0.96", "Hf106": "Cl127 2.39, Cl128 2.44, 10 C at 2.47 to 2.52", "Cl128": "Hf106 2.44"}, "bader_charges_e": {"O100": -1.27, "H101": 0.58, "O103": -1.29, "H104": 0.6, "Hf106": 2.25, "Cl128": -0.69, "sum over the atoms from the gas": -0.01}, "gap_eV": {"r²SCAN+rVV10": 3.72, "HSE06-D3(BJ)": 4.54}, "dipole_e_Å": -0.03}, {"state": "saddle 1", "is": "a saddle", "energy_eV": -0.64, "lengths_Å": {"H104–Cl128": 2.3, "Hf106–O100": 2.81, "O103–H104": 0.96, "H101–O103": 2.79, "Hf106–Cl128": 2.54, "O100–H101": 0.97}, "angles_deg": {"O103–H104–Cl128": 155, "Hf106–Cl128–H104": 98, "Cl128–Hf106–O100": 65, "H101–O100–Hf106": 86}, "imaginary_wavenumber_per_cm": 38, "bonded_neighbours_Å": {"O100": "H101 0.97, Hf71 2.02", "H101": "O100 0.97", "O103": "H104 0.96, Hf55 1.97", "H104": "O103 0.96", "Hf106": "Cl127 2.43, Cl128 2.54, 10 C at 2.48 to 2.55", "Cl128": "Hf106 2.54"}, "bader_charges_e": {"O100": -1.28, "H101": 0.59, "O103": -1.27, "H104": 0.59, "Hf106": 2.28, "Cl128": -0.72}, "gap_eV": {"r²SCAN+rVV10": 3.7, "HSE06-D3(BJ)": 4.54}, "dipole_e_Å": -0.17}, {"state": "intermediate 1", "is": "a minimum", "energy_eV": -1.36, "lengths_Å": {"H104–Cl128": 2.72, "Hf106–O100": 2.09, "O103–H104": 0.96, "H101–O103": 2.99, "Hf106–Cl128": 4.16, "O100–H101": 1.0}, "bonded_neighbours_Å": {"O100": "H101 1.00, Hf106 2.09, Hf71 2.15", "H101": "O100 1.00", "O103": "H104 0.96, Hf55 1.96", "H104": "O103 0.96", "Hf106": "O100 2.09, Cl127 2.40, 10 C at 2.48 to 2.52", "Cl128": "none"}, "bader_charges_e": {"O100": -1.32, "H101": 0.61, "O103": -1.27, "H104": 0.6, "Hf106": 2.32, "Cl128": -0.75}, "gap_eV": {"r²SCAN+rVV10": 3.62, "HSE06-D3(BJ)": 4.63}, "dipole_e_Å": 0.24}, {"state": "intermediate 2", "is": "a minimum", "energy_eV": -1.33, "lengths_Å": {"H104–Cl128": 2.04, "Hf106–O100": 1.94, "O103–H104": 1.0, "H101–O103": 0.98, "Hf106–Cl128": 4.53, "O100–H101": 2.85}}, {"state": "saddle 2", "is": "a saddle", "energy_eV": -0.56, "lengths_Å": {"H104–Cl128": 1.3, "Hf106–O100": 1.94, "O103–H104": 2.23, "H101–O103": 0.96, "Hf106–Cl128": 4.36, "O100–H101": 3.13}, "angles_deg": {"O103–H104–Cl128": 135, "Hf106–Cl128–H104": 37, "Cl128–Hf106–O100": 53, "H101–O100–Hf106": 80}, "imaginary_wavenumber_per_cm": 257, "bonded_neighbours_Å": {"O100": "Hf106 1.94, Hf71 1.99", "H101": "O103 0.96", "O103": "H101 0.96, Hf55 1.97", "H104": "Cl128 1.30", "Hf106": "O100 1.94, Cl127 2.46, 10 C at 2.49 to 2.57", "Cl128": "H104 1.30"}, "bader_charges_e": {"O100": -1.27, "H101": 0.6, "O103": -1.29, "H104": 0.37, "Hf106": 2.33, "Cl128": -0.38}, "gap_eV": {"r²SCAN+rVV10": 4.12, "HSE06-D3(BJ)": 4.95}, "dipole_e_Å": 0.31}, {"state": "the path's end", "is": "a minimum", "energy_eV": -0.78, "lengths_Å": {"H104–Cl128": 1.33, "Hf106–O100": 1.92, "O103–H104": 3.28, "H101–O103": 0.96, "Hf106–Cl128": 4.44, "O100–H101": 3.3}, "bonded_neighbours_Å": {"O100": "Hf106 1.92, Hf71 2.00", "H101": "O103 0.96", "O103": "H101 0.96, Hf55 1.95", "H104": "Cl128 1.33", "Hf106": "O100 1.92, 10 C at 2.49 to 2.57, Cl127 2.51", "Cl128": "H104 1.33"}, "bader_charges_e": {"O100": -1.26, "H101": 0.6, "O103": -1.28, "H104": 0.37, "Hf106": 2.33, "Cl128": -0.43}, "gap_eV": {"r²SCAN+rVV10": 4.02, "HSE06-D3(BJ)": 4.85}, "dipole_e_Å": 0.41}, {"state": "the surface after the step", "is": "a minimum", "lengths_Å": {"Hf106–O100": 1.93, "H101–O103": 0.97, "O100–H101": 3.36}, "bonded_neighbours_Å": {"O100": "Hf106 1.93, Hf71 1.99", "H101": "O103 0.97", "O103": "H101 0.97, Hf55 1.96", "Hf106": "O100 1.93, Cl127 2.46, 10 C at 2.49 to 2.56"}, "bader_charges_e": {"O100": -1.27, "H101": 0.6, "O103": -1.28, "Hf106": 2.34}, "gap_eV": {"r²SCAN+rVV10": 3.97, "HSE06-D3(BJ)": 4.77}, "band_edges_from_the_vacuum_eV": {"r²SCAN+rVV10": {"highest_filled": -5.68, "lowest_empty": -1.71}, "HSE06-D3(BJ)": {"highest_filled": -6.11, "lowest_empty": -1.33}}, "dipole_e_Å": 0.32}, {"state": "the leaving gas", "is": "a molecule of HCl", "lengths_Å": {"H104–Cl128": 1.28}, "bonded_neighbours_Å": {"H104": "Cl128 1.28", "Cl128": "H104 1.28"}, "bader_charges_e": {"H104": 0.29, "Cl128": -0.29}, "homo_lumo_gap_eV": {"r²SCAN+rVV10": 7.77, "HSE06-D3(BJ)": 8.29}}], "vibrations_at_its_top": {"method": "r²SCAN+rVV10, harmonic, with imaginary wavenumbers written as negative", "moving_atoms": "C10H12Cl2HfO2", "zero_point_energy_less_the_reactants_eV": -0.11, "wavenumbers_per_cm": [3755, 3253, 3248, 3241, 3233, 3228, 3223, 3219, 3217, 3193, 3191, 2670, 1478, 1475, 1465, 1461, 1398, 1393, 1392, 1388, 1289, 1284, 1154, 1151, 1092, 1089, 1084, 1077, 1046, 1040, 1033, 1025, 947, 934, 918, 910, 865, 863, 861, 859, 856, 840, 827, 817, 808, 793, 732, 633, 628, 624, 617, 606, 517, 480, 379, 350, 296, 292, 289, 281, 275, 249, 235, 230, 222, 178, 160, 158, 146, 125, 122, 98, 81, 76, 57, 55, 45, 41, 27, 13, -244]}, "positions_Å": {"saddle 2": "Hf55 4.14 4.72 16.84; Hf71 7.51 6.64 15.48; O100 7.45 6.96 17.44; H101 5.39 5.44 19.25; O103 4.69 5.43 18.60; H104 5.14 7.59 18.88; Hf106 8.46 6.84 19.09; C107 9.05 9.18 18.39; C108 8.25 9.30 19.55; C109 9.00 8.79 20.64; C110 10.24 8.34 20.15; C111 10.26 8.54 18.75; H112 8.76 9.44 17.39; H113 7.25 9.70 19.60; H114 8.66 8.73 21.66; H115 11.03 7.91 20.75; H116 11.08 8.32 18.07; C117 9.04 4.56 18.14; C118 10.25 5.21 18.50; C119 10.29 5.27 19.92; C120 9.10 4.73 20.42; C121 8.32 4.30 19.32; H122 8.69 4.35 17.14; H123 11.01 5.55 17.82; H124 11.10 5.67 20.51; H125 8.81 4.68 21.46; H126 7.34 3.85 19.37; Cl127 6.59 6.71 20.69; Cl128 4.56 8.71 18.53", "the surface after the step": "Hf55 4.16 4.70 16.84; Hf71 7.49 6.67 15.43; O100 7.26 7.33 17.29; H101 4.86 5.93 19.19; O103 4.70 5.13 18.68; Hf106 7.98 7.21 19.08; C107 9.11 9.36 18.41; C108 8.16 9.73 19.37; C109 8.56 9.18 20.62; C110 9.75 8.47 20.41; C111 10.08 8.55 19.03; H112 9.10 9.63 17.36; H113 7.27 10.33 19.21; H114 8.03 9.27 21.55; H115 10.30 7.93 21.17; H116 10.94 8.12 18.53; C117 7.99 4.73 18.53; C118 9.34 5.17 18.49; C119 9.72 5.51 19.81; C120 8.61 5.33 20.65; C121 7.54 4.84 19.85; H122 7.40 4.42 17.68; H123 9.98 5.24 17.62; H124 10.70 5.86 20.11; H125 8.56 5.53 21.71; H126 6.54 4.63 20.19; Cl127 5.85 7.58 20.27"}}, {"sort": "scission of its Hf–Cl bond", "equation": "HfCp₂Cl₂ → Hf(C₅H₅)₂Cl* + Cl*", "reacting_bonds": {"where_the_path's_search_began": "with the molecule's Hf brought to an OH bonded to one Hf, and its Cl to a Hf atom bonded to six O", "bonds_to_form": ["Hf106–O100", "Cl128–Hf73"], "bonds_to_break": ["Hf106–Cl128"]}, "outcome": "Two saddles were found on the path.", "doubts": ["Some of these results are doubtful; see the notes after them."], "values": [{"quantity": "barrier, from the bound molecule to the highest saddle", "eV": {"r²SCAN+rVV10": 0.56, "HSE06-D3(BJ)": 0.71, "optB88-vdW": 0.7, "rev-vdW-DF2": 0.67, "ωB97M-V": 0.6}, "agreement": "The slab's 5 methods with dispersion span 0.15 eV, or 27% of r²SCAN+rVV10's value."}, {"quantity": "energy of the highest saddle, from the reactants apart", "eV": {"r²SCAN+rVV10": -0.78, "HSE06-D3(BJ)": -0.99, "optB88-vdW": -0.8, "rev-vdW-DF2": -0.49, "ωB97M-V": -0.91}, "agreement": "The slab's 5 methods with dispersion agree on the sign, and span 0.50 eV, or 64% of r²SCAN+rVV10's value."}, {"quantity": "reaction energy with all the products on the surface, from the reactants apart", "eV": {"r²SCAN+rVV10": -1.45, "HSE06-D3(BJ)": -1.69, "optB88-vdW": -1.39, "rev-vdW-DF2": -1.1, "ωB97M-V": -1.56}, "agreement": "The slab's 5 methods with dispersion agree on the sign, and span 0.59 eV, or 41% of r²SCAN+rVV10's value."}], "states": [{"state": "saddle 1", "is": "a saddle", "energy_eV": -0.78, "lengths_Å": {"Hf106–O100": 3.0, "Cl128–Hf73": 3.59, "Hf106–Cl128": 2.45}, "angles_deg": {"Cl128–Hf106–O100": 66, "Hf106–Cl128–Hf73": 140}, "imaginary_wavenumber_per_cm": 73, "bonded_neighbours_Å": {"Hf73": "O59 1.95, O63 2.06, O76 2.07, O77 2.10, O66 2.21, O67 2.25", "O100": "H101 0.97, Hf71 2.03", "Hf106": "Cl128 2.45, Cl127 2.51, 10 C at 2.47 to 2.57", "Cl128": "Hf106 2.45"}, "bader_charges_e": {"Hf73": 2.68, "O100": -1.29, "Hf106": 2.27, "Cl128": -0.68, "sum over the atoms from the gas": 0.0}, "gap_eV": {"r²SCAN+rVV10": 3.71, "HSE06-D3(BJ)": 4.78}, "dipole_e_Å": 0.77}, {"state": "the path's end", "is": "a minimum", "energy_eV": -1.45, "lengths_Å": {"Hf106–O100": 2.09, "Cl128–Hf73": 2.62, "Hf106–Cl128": 4.98}, "bonded_neighbours_Å": {"Hf73": "O59 2.02, O63 2.06, O76 2.08, O77 2.16, O66 2.21, O67 2.40, Cl128 2.62", "O100": "H101 1.01, Hf106 2.09, Hf71 2.21", "Hf106": "O100 2.09, Cl127 2.42, 10 C at 2.47 to 2.52", "Cl128": "Hf73 2.62"}, "bader_charges_e": {"Hf73": 2.69, "O100": -1.32, "Hf106": 2.31, "Cl128": -0.77, "sum over the atoms from the gas": -0.04}, "gap_eV": {"r²SCAN+rVV10": 3.24, "HSE06-D3(BJ)": 4.34}, "dipole_e_Å": 0.67}], "notes_on_the_results": {"doubts": ["Another proposed path, which might be lower, came to nothing in DFT. The path has a hump, at which no saddle was found."]}}, {"sort": "exchange of its C₅H₅ with the face's O–H", "equation": "O–H* + HfCp₂Cl₂ → O–Hf(C₅H₅)Cl₂* + CpH", "reacting_bonds": {"where_the_path's_search_began": "at an OH bonded to one Hf, with that group's own hydrogen", "bonds_to_form": ["H104–C121", "Hf106–O103"], "bonds_to_break": ["O103–H104"], "bonds_free_to_break_or_stay": ["Hf106–C117", "Hf106–C118", "Hf106–C119", "Hf106–C120", "Hf106–C121"]}, "outcome": "Two saddles were found on the path.", "values": [{"quantity": "barrier, from the bound molecule to the highest saddle", "eV": {"r²SCAN+rVV10": 0.63, "HSE06-D3(BJ)": 0.86, "optB88-vdW": 0.77, "rev-vdW-DF2": 0.75, "ωB97M-V": 0.85}, "agreement": "The slab's 5 methods with dispersion span 0.23 eV, or 37% of r²SCAN+rVV10's value."}, {"quantity": "energy of the highest saddle, from the reactants apart", "eV": {"r²SCAN+rVV10": -0.71, "HSE06-D3(BJ)": -0.83, "optB88-vdW": -0.73, "rev-vdW-DF2": -0.42, "ωB97M-V": -0.66}, "agreement": "The slab's 5 methods with dispersion agree on the sign, and span 0.41 eV, or 58% of r²SCAN+rVV10's value."}, {"quantity": "reaction energy with all the products on the surface, from the reactants apart", "eV": {"r²SCAN+rVV10": -1.81, "HSE06-D3(BJ)": -1.99, "optB88-vdW": -1.89, "rev-vdW-DF2": -1.53, "ωB97M-V": -1.84}, "agreement": "The slab's 5 methods with dispersion agree on the sign, and span 0.46 eV, or 25% of r²SCAN+rVV10's value."}, {"quantity": "reaction energy with the by-product in the gas, from the reactants apart", "eV": {"r²SCAN+rVV10": -1.41, "HSE06-D3(BJ)": -1.52, "optB88-vdW": -1.42, "rev-vdW-DF2": -1.2, "ωB97M-V": -1.41}, "agreement": "The slab's 5 methods with dispersion agree on the sign, and span 0.32 eV, or 23% of r²SCAN+rVV10's value."}, {"quantity": "desorption energy of the by-product, which includes the surface's relaxation afterwards, with no barrier searched for", "eV": {"r²SCAN+rVV10": 0.4, "HSE06-D3(BJ)": 0.47, "optB88-vdW": 0.47, "rev-vdW-DF2": 0.34, "ωB97M-V": 0.42}, "agreement": "The slab's 5 methods with dispersion agree on the sign, and span 0.13 eV, or 32% of r²SCAN+rVV10's value."}], "states": [{"state": "saddle 1", "is": "a saddle", "energy_eV": -0.71, "lengths_Å": {"H104–C121": 2.79, "Hf106–O103": 2.22, "O103–H104": 0.97, "Hf106–C117": 2.85, "Hf106–C118": 2.47, "Hf106–C119": 2.45, "Hf106–C120": 2.82, "Hf106–C121": 3.07}, "angles_deg": {"O103–H104–C121": 81, "Hf106–C121–H104": 50, "H104–O103–Hf106": 95, "C117–Hf106–O103": 78, "C118–Hf106–O103": 106, "C119–Hf106–O103": 105, "C120–Hf106–O103": 75, "C121–Hf106–O103": 61}, "imaginary_wavenumber_per_cm": 72, "bonded_neighbours_Å": {"O103": "H104 0.97, Hf55 2.13, Hf106 2.22", "H104": "O103 0.97", "Hf106": "O103 2.22, 9 C at 2.45 to 2.85, Cl128 2.53, Cl127 2.58", "C117": "H122 1.08, C121 1.40, C118 1.41, Hf106 2.85", "C118": "H123 1.08, C117 1.41, C119 1.43, Hf106 2.47", "C119": "H124 1.08, C120 1.42, C118 1.43, Hf106 2.45", "C120": "H125 1.08, C121 1.40, C119 1.42, Hf106 2.82", "C121": "H126 1.08, C117 1.40, C120 1.40"}, "bader_charges_e": {"O103": -1.29, "H104": 0.57, "Hf106": 2.35, "C117": -0.1, "C118": -0.21, "C119": -0.22, "C120": -0.1, "C121": -0.05}, "gap_eV": {"r²SCAN+rVV10": 3.66, "HSE06-D3(BJ)": 4.42}, "dipole_e_Å": 0.26, "other_bonds_since_the_reactants": "Hf71–Cl128 formed"}, {"state": "the path's end", "is": "a minimum", "energy_eV": -1.81, "lengths_Å": {"H104–C121": 1.1, "Hf106–O103": 1.88, "O103–H104": 4.48, "Hf106–C117": 5.84, "Hf106–C118": 5.1, "Hf106–C119": 5.16, "Hf106–C120": 5.92, "Hf106–C121": 6.36}, "bonded_neighbours_Å": {"O103": "Hf106 1.88, Hf55 2.02", "H104": "C121 1.10", "Hf106": "O103 1.88, O100 2.13, Cl128 2.51, Cl127 2.56, C107 2.52, C110 2.53, C108 2.53, C109 2.53, C111 2.54", "C117": "H122 1.08, C118 1.35, C121 1.50", "C118": "H123 1.08, C117 1.35, C119 1.46", "C119": "H124 1.08, C120 1.35, C118 1.46", "C120": "H125 1.08, C119 1.35, C121 1.49", "C121": "H126 1.10, H104 1.10, C120 1.49, C117 1.50"}, "bader_charges_e": {"O103": -1.25, "H104": 0.06, "Hf106": 2.46, "C117": -0.07, "C118": -0.05, "C119": -0.04, "C120": -0.04, "C121": 0.0}, "gap_eV": {"r²SCAN+rVV10": 4.11, "HSE06-D3(BJ)": 4.98}, "dipole_e_Å": 0.34, "other_bonds_since_the_reactants": "Hf71–Cl128 and O100–Hf106 formed"}, {"state": "the surface after the step", "is": "a minimum", "lengths_Å": {"Hf106–O103": 1.88}, "bonded_neighbours_Å": {"O103": "Hf106 1.88, Hf55 2.02", "Hf106": "O103 1.88, O100 2.13, C110 2.52, C109 2.52, C107 2.52, C108 2.52, C111 2.55, Cl128 2.52, Cl127 2.55"}, "bader_charges_e": {"O103": -1.25, "Hf106": 2.46}, "gap_eV": {"r²SCAN+rVV10": 4.26, "HSE06-D3(BJ)": 5.32}, "band_edges_from_the_vacuum_eV": {"r²SCAN+rVV10": {"highest_filled": -5.9, "lowest_empty": -1.65}, "HSE06-D3(BJ)": {"highest_filled": -6.58, "lowest_empty": -1.26}}, "dipole_e_Å": 0.31, "other_bonds_since_the_reactants": "Hf71–Cl128 and O100–Hf106 formed"}]}, {"sort": "a reaction in which its Hf–Cl bond parts", "equation": "HfCp₂Cl₂ → HfC₁₀H₁₀Cl* + Cl*", "reacting_bonds": {"where_the_path's_search_began": "as in a pose that reacted while it was relaxed", "bonds_to_break": ["Hf106–Cl128"], "pairs_that_the_search_drew_together": ["Cl128–Hf55", "Hf106–O103"]}, "outcome": "One saddle was found on the path.", "doubts": ["Some of these results are doubtful; see the notes after them."], "values": [{"quantity": "barrier, from the bound molecule to the highest saddle", "eV": {"r²SCAN+rVV10": 1.09, "HSE06-D3(BJ)": 1.33, "optB88-vdW": 1.18, "rev-vdW-DF2": 1.08, "ωB97M-V": 1.22}, "agreement": "The slab's 5 methods with dispersion span 0.25 eV, or 23% of r²SCAN+rVV10's value."}, {"quantity": "energy of the highest saddle, from the reactants apart", "eV": {"r²SCAN+rVV10": -0.25, "HSE06-D3(BJ)": -0.37, "optB88-vdW": -0.32, "rev-vdW-DF2": -0.08, "ωB97M-V": -0.3}, "agreement": "The slab's 5 methods with dispersion agree on the sign, and span 0.29 eV, or 116% of r²SCAN+rVV10's value."}, {"quantity": "reaction energy with all the products on the surface, from the reactants apart", "eV": {"r²SCAN+rVV10": -1.44, "HSE06-D3(BJ)": -1.51, "optB88-vdW": -1.41, "rev-vdW-DF2": -1.19, "ωB97M-V": -1.46}, "agreement": "The slab's 5 methods with dispersion agree on the sign, and span 0.32 eV, or 22% of r²SCAN+rVV10's value."}], "notes": ["Where two minima follow each other on the path, the saddle between them wasn't located. They can differ in conformation or in bonding."], "states": [{"state": "the saddle", "is": "a saddle", "energy_eV": -0.25, "lengths_Å": {"Hf106–Cl128": 2.49, "Cl128–Hf55": 3.18, "Hf106–O103": 3.08}, "imaginary_wavenumber_per_cm": 43, "bonded_neighbours_Å": {"Hf55": "O81 2.03, O70 2.03, O103 2.04, O72 2.17, O94 2.20, O97 2.24", "O103": "H104 0.97, Hf55 2.04", "Hf106": "10 C at 2.46 to 2.55, Cl128 2.49, Cl127 2.51", "Cl128": "Hf106 2.49"}, "bader_charges_e": {"Hf55": 2.73, "O103": -1.28, "Hf106": 2.25, "Cl128": -0.7, "sum over the atoms from the gas": 0.05}, "gap_eV": {"r²SCAN+rVV10": 3.1, "HSE06-D3(BJ)": 4.14}, "dipole_e_Å": 1.08, "other_bonds_since_the_reactants": "Hf24–O51 and Hf74–O97 formed, and O51–Hf55 parted"}, {"state": "the path's end", "is": "a minimum", "energy_eV": -1.44, "lengths_Å": {"Hf106–Cl128": 3.51, "Cl128–Hf55": 2.6, "Hf106–O103": 2.02}, "bonded_neighbours_Å": {"Hf55": "O81 2.01, O70 2.10, O103 2.16, O72 2.17, O94 2.18, O97 2.35, Cl128 2.60", "O103": "H104 1.10, Hf106 2.02, Hf55 2.16", "Hf106": "O103 2.02, Cl127 2.47, 10 C at 2.48 to 2.56", "Cl128": "Hf55 2.60"}, "bader_charges_e": {"Hf55": 2.72, "O103": -1.32, "Hf106": 2.34, "Cl128": -0.75, "sum over the atoms from the gas": -0.04}, "gap_eV": {"r²SCAN+rVV10": 3.52, "HSE06-D3(BJ)": 4.58}, "dipole_e_Å": 0.73, "other_bonds_since_the_reactants": "Hf24–O51 and Hf74–O97 formed, and O51–Hf55 parted"}], "notes_on_the_results": {"doubts": ["Hf106–Cl128 parted between intermediate 1 and the path's end, where no saddle was located, so the saddles given are those of other parts of the step."]}}], "rates": {"about": "Rates are by transition-state theory, from each named method's energies on r²SCAN+rVV10's structures, with a value for each temperature. The spread is the range of the methods' logarithms. rev-vdW-DF2 and optB88-vdW are close kin, so their agreement shows little. Gases are ideal, with their translation, rigid rotation, symmetry number and spin. Calculated vibrations are r²SCAN+rVV10's harmonic ones, of the whole molecule and of the surface's light atoms that it engages. A small imaginary one counts as real, and any under 50 cm⁻¹ is raised to that. Estimated vibrations come from a rule of ours, which turns a gas's rigid motions into soft vibrations and is fitted to calculated ones, so their prefactors are only typical ones. On 919 calculated states, most of them outside that fit, it misses the free energy's thermal part by 12% on average (about 13-fold in a rate at 280 °C), and by far more with bulky ligands, so it's shifted to match a like calculated state where there is one. Every site is taken to cover 0.2 nm², to match the calculated one, to ignore its neighbours and to trap each molecule that strikes it while it's empty. Desorption follows from that by detailed balance. “At once” marks a constant over kT/h, about 10¹³ s⁻¹, where this theory fails and no spread is given. A reaction's rate is how fast an unreacted site is converted for good, if that were its only reaction. A product can fall back until its by-product leaves, or until a further step uses it up, which is assumed to take a second. Only the time that a site spends unreacted is counted, so a rate can exceed that step's. The rate includes the wait for a molecule, so it can't exceed the collisions, and methods that all reach that limit may still differ on the barrier. Tunnelling, other conformers and a weakly bound molecule's free gliding are left out, so the spread isn't the whole error. These are single steps on an ideal face, and not rates of growth.", "celsius": [150, 250, 350, 450], "gas_pressure_Pa": 10, "log10_collisions_with_a_site_per_second": [4.1, 4.1, 4.0, 4.0], "the_whole_molecule": {"vibrations": "calculated", "entropy_of_adsorption_J_per_mol_K_at_250_C_and_1_bar": -187, "desorption": {"log10_prefactor_per_second_at_250_C": 17.6, "arrhenius_activation_energy_eV_at_250_C": {"r²SCAN+rVV10": 1.23, "rev-vdW-DF2": 1.06, "optB88-vdW": 1.39, "HSE06-D3(BJ)": 1.59, "ωB97M-V": 1.4}, "log10_rate_constant_per_second": {"r²SCAN+rVV10": [2.9, 5.8, 7.7, 9.0], "rev-vdW-DF2": [5.0, 7.4, 9.0, 10.2], "optB88-vdW": [1.0, 4.2, 6.3, 7.9], "HSE06-D3(BJ)": [-1.3, 2.3, 4.8, 6.5], "ωB97M-V": [0.9, 4.1, 6.3, 7.8], "spread": [6.3, 5.1, 4.2, 3.7]}}, "log10_share_of_sites_taken_if_it_did_not_react": {"r²SCAN+rVV10": [0.0, -1.7, -3.6, -5.0], "rev-vdW-DF2": [-0.9, -3.3, -5.0, -6.2], "optB88-vdW": [0.0, -0.4, -2.3, -3.9], "HSE06-D3(BJ)": [0.0, 0.0, -0.8, -2.5], "ωB97M-V": [0.0, -0.3, -2.2, -3.8], "spread": [0.9, 3.3, 4.2, 3.7]}}, "reactions": [{"equation": "O–H* + HfCp₂Cl₂ → O–Hf(C₅H₅)₂Cl* + HCl", "vibrations": "calculated", "over_its_transition_state_from_the_bound_molecule": {"log10_prefactor_per_second_at_250_C": 13.4, "arrhenius_activation_energy_eV_at_250_C": {"r²SCAN+rVV10": 0.69, "rev-vdW-DF2": 0.74, "optB88-vdW": 0.73, "HSE06-D3(BJ)": 0.81, "ωB97M-V": 0.81}, "log10_rate_constant_per_second": {"r²SCAN+rVV10": [5.1, 6.7, 7.8, 8.6], "rev-vdW-DF2": [4.6, 6.3, 7.4, 8.3], "optB88-vdW": [4.7, 6.3, 7.5, 8.3], "HSE06-D3(BJ)": [3.8, 5.6, 6.9, 7.8], "ωB97M-V": [3.8, 5.6, 6.9, 7.8], "spread": [1.3, 1.1, 0.9, 0.8]}}, "log10_reverse_rate_constant_per_second": {"r²SCAN+rVV10": [10.7, 11.2, 11.6, 11.8], "rev-vdW-DF2": [10.5, 11.1, 11.5, 11.7], "optB88-vdW": [10.6, 11.2, 11.5, 11.8], "HSE06-D3(BJ)": [10.8, 11.3, 11.6, 11.9], "ωB97M-V": [11.4, 11.8, 12.1, 12.3], "spread": [0.9, 0.7, 0.6, 0.6]}, "desorption_of_its_by_product": {"log10_prefactor_per_second_at_250_C": 15.1, "arrhenius_activation_energy_eV_at_250_C": {"r²SCAN+rVV10": 0.45, "rev-vdW-DF2": 0.39, "optB88-vdW": 0.46, "HSE06-D3(BJ)": 0.46, "ωB97M-V": 0.37}, "log10_rate_constant_per_second": {"r²SCAN+rVV10": [9.8, 10.8, 11.5, 12.0], "rev-vdW-DF2": [10.4, 11.3, 11.9, 12.3], "optB88-vdW": [9.6, 10.7, 11.4, 11.8], "HSE06-D3(BJ)": [9.6, 10.6, 11.4, 11.8], "ωB97M-V": [10.7, 11.6, 12.1, 12.5], "spread": [1.1, 1.0, 0.7, 0.7]}}, "log10_chance_that_a_colliding_molecule_reacts_before_it_leaves": {"r²SCAN+rVV10": [0.0, -0.1, -0.4, -0.8], "rev-vdW-DF2": [-0.8, -1.3, -1.7, -2.0], "optB88-vdW": [0.0, 0.0, -0.1, -0.2], "HSE06-D3(BJ)": [0.0, 0.0, 0.0, 0.0], "ωB97M-V": [0.0, 0.0, -0.2, -0.4], "spread": [0.8, 1.3, 1.7, 2.0]}, "log10_rate_per_site_per_second_if_it_were_the_only_reaction": {"r²SCAN+rVV10": [3.8, 3.9, 3.6, 3.2], "rev-vdW-DF2": [3.3, 2.8, 2.3, 2.0], "optB88-vdW": [3.5, 4.0, 4.0, 3.8], "HSE06-D3(BJ)": [2.6, 4.0, 4.0, 4.0], "ωB97M-V": [2.9, 4.0, 3.9, 3.6], "spread": [1.2, 1.2, 1.7, 2.0]}}, {"equation": "HfCp₂Cl₂ → Hf(C₅H₅)₂Cl* + Cl*", "note": "By r²SCAN+rVV10 at 150 °C its product mostly falls back, so its rate rests on the assumed further step, and would be higher if that is quicker.", "vibrations": "calculated", "over_its_transition_state_from_the_bound_molecule": {"log10_prefactor_per_second_at_250_C": 11.7, "log10_rate_constant_per_second": {"r²SCAN+rVV10": [4.9, 6.2, 7.1, 7.7], "rev-vdW-DF2": [3.5, 5.0, 6.1, 6.9], "optB88-vdW": [3.1, 4.8, 5.9, 6.7], "HSE06-D3(BJ)": [3.0, 4.7, 5.8, 6.6], "ωB97M-V": [4.3, 5.7, 6.7, 7.4], "spread": [1.9, 1.5, 1.3, 1.1]}}, "log10_rate_per_site_per_second_if_it_were_the_only_reaction": {"r²SCAN+rVV10": [0.3, -1.7, -3.8, -5.3], "rev-vdW-DF2": [-2.8, -5.1, -6.7, -7.8], "optB88-vdW": [-2.4, -2.5, -4.3, -5.7], "HSE06-D3(BJ)": [-1.1, -1.1, -1.9, -3.7], "ωB97M-V": [-0.5, -0.9, -2.9, -4.5], "spread": [3.1, 4.2, 4.8, 4.1]}}, {"equation": "O–H* + HfCp₂Cl₂ → O–Hf(C₅H₅)Cl₂* + CpH", "vibrations": "calculated and estimated", "over_its_transition_state_from_the_bound_molecule": {"log10_prefactor_per_second_at_250_C": 11.6, "log10_rate_constant_per_second": {"r²SCAN+rVV10": [4.0, 5.4, 6.4, 7.1], "rev-vdW-DF2": [2.6, 4.3, 5.5, 6.3], "optB88-vdW": [2.3, 4.1, 5.3, 6.2], "HSE06-D3(BJ)": [1.2, 3.2, 4.6, 5.5], "ωB97M-V": [1.4, 3.3, 4.7, 5.6], "spread": [2.8, 2.2, 1.8, 1.6]}}, "log10_rate_per_site_per_second_if_it_were_the_only_reaction": {"r²SCAN+rVV10": [3.7, 3.6, 2.8, 2.1], "rev-vdW-DF2": [1.7, 1.0, 0.5, 0.2], "optB88-vdW": [2.3, 3.6, 3.0, 2.3], "HSE06-D3(BJ)": [1.2, 3.1, 3.6, 3.0], "ωB97M-V": [1.4, 3.0, 2.4, 1.8], "spread": [2.5, 2.6, 3.1, 2.8]}}, {"equation": "HfCp₂Cl₂ → HfC₁₀H₁₀Cl* + Cl*", "note": "By r²SCAN+rVV10 at 250 °C its product mostly falls back, so its rate rests on the assumed further step, and would be higher if that is quicker.", "vibrations": "calculated and estimated", "over_its_transition_state_from_the_bound_molecule": {"log10_prefactor_per_second_at_250_C": 11.7, "log10_rate_constant_per_second": {"r²SCAN+rVV10": [-1.5, 1.0, 2.7, 4.0], "rev-vdW-DF2": [-1.4, 1.1, 2.8, 4.0], "optB88-vdW": [-2.6, 0.1, 2.0, 3.3], "HSE06-D3(BJ)": [-4.4, -1.3, 0.8, 2.3], "ωB97M-V": [-3.0, -0.2, 1.7, 3.1], "spread": [3.0, 2.4, 2.0, 1.7]}}, "log10_rate_per_site_per_second_if_it_were_the_only_reaction": {"r²SCAN+rVV10": [-1.6, -1.5, -3.6, -5.1], "rev-vdW-DF2": [-2.3, -3.8, -5.6, -6.9], "optB88-vdW": [-2.6, -1.9, -3.8, -5.3], "HSE06-D3(BJ)": [-4.4, -2.5, -3.1, -4.6], "ωB97M-V": [-3.0, -1.5, -3.4, -5.0], "spread": [2.8, 2.3, 2.5, 2.3]}}]}, "run_times": ["placing of the adsorbate's starts, by geometry alone: 4 s on 4 vCPUs (Intel Xeon).", "relaxations with a learned potential, and not DFT, 2 runs (128 atoms): 3 to 39 s each on one shared H100.", "anneals by molecular dynamics, and relaxations with a learned potential, and not DFT, 5 runs (117 to 128 atoms): 34 to 80 s each on one shared H100.", "search for poses with the learned potential PET-MAD-S 1.6.0 and D3 (128 atoms): 1,595 s on 16 vCPUs (AMD EPYC).", "r²SCAN+rVV10 relaxation, with the learned potential PET-MAD choosing the steps, 17 runs (105 to 128 atoms): 51 to 239 s each on 16 vCPUs (AMD EPYC, Intel Xeon).", "r²SCAN+rVV10 single point, with a search for lower electronic states, 31 runs (105 to 128 atoms): 91 to 350 s each on 16 vCPUs (AMD EPYC, Intel Xeon).", "r²SCAN+rVV10 relaxation of a molecule in the DFT code, with the learned potential PET-MAD choosing the steps (23 atoms): 36 s on 16 vCPUs (AMD EPYC).", "r²SCAN+rVV10 single point of a molecule in the DFT code, with a search for lower electronic states (23 atoms): 37 s on 16 vCPUs (AMD EPYC).", "search for the step's paths with the learned potential PET-MAD and D3(BJ), 3 runs (128 atoms): 5,607 to 9,072 s each on 16 vCPUs (AMD EPYC).", "first guesses at the step's saddles with the learned potential PET-MAD and D3(BJ), 3 runs (128 atoms): 529 to 841 s each on 16 vCPUs (AMD EPYC, Intel Xeon).", "searches for saddles and their ends with a learned potential, and not DFT, 9 runs (128 atoms): 20 to 616 s each on one shared H100.", "turning groups about their bonds, with no energies, 3 runs: 3 to 4 s each on 4 vCPUs (AMD EPYC).", "checks of the proposed structures with the learned potential PET-MAD and D3(BJ), 3 runs (128 atoms): 513 to 743 s each on 8 vCPUs (AMD EPYC).", "r²SCAN+rVV10 search for saddles and their ends in the DFT code, with the learned potential PET-MAD choosing the steps, 4 runs (128 atoms): 2,888 to 5,116 s each on 16 vCPUs (AMD EPYC).", "rev-vdW-DF2 single point of a molecule in the DFT code, with a search for lower electronic states (23 atoms): 25 s on 16 vCPUs (AMD EPYC).", "optB88-vdW single point of a molecule in the DFT code, with a search for lower electronic states (23 atoms): 30 s on 16 vCPUs (AMD EPYC).", "HSE06-D3(BJ) single point of a molecule in the DFT code, with a search for lower electronic states (23 atoms): 10 s on one H200.", "ωB97M-V single point of a molecule in the DFT code, with a search for lower electronic states (23 atoms): 17 s on one H200.", "rev-vdW-DF2 single point, with a search for lower electronic states, 2 runs (105 to 128 atoms): 53 to 104 s each on 16 vCPUs (AMD EPYC).", "optB88-vdW single point, with a search for lower electronic states, 2 runs (105 to 128 atoms): 46 to 136 s each on 16 vCPUs (AMD EPYC).", "HSE06-D3(BJ) single point, with a search for lower electronic states, 2 runs (105 to 128 atoms): 23 to 24 s each on one H200.", "ωB97M-V single point, with a search for lower electronic states, 2 runs (105 to 128 atoms): 50 to 57 s each on one H200.", "rev-vdW-DF2 single points on 5 structures in the DFT code, with a search for lower electronic states (128 atoms): 435 s on 16 vCPUs (AMD EPYC).", "optB88-vdW single points on 5 structures in the DFT code, with a search for lower electronic states (128 atoms): 577 s on 16 vCPUs (AMD EPYC).", "HSE06-D3(BJ) single points on 5 structures in the DFT code, with a search for lower electronic states (128 atoms): 104 s on one H200.", "ωB97M-V single points on 5 structures in the DFT code, with a search for lower electronic states (128 atoms): 310 s on one H200.", "r²SCAN+rVV10 search for saddles and their ends in the DFT code, with the learned potential PET-MAD choosing the steps, 2 runs (128 atoms): 437 to 599 s each on one H200.", "r²SCAN+rVV10 relaxation of a molecule in the DFT code, with the learned potential PET-MAD choosing the steps, 2 runs (2 to 11 atoms): 26 to 29 s each on 8 vCPUs (AMD EPYC).", "r²SCAN+rVV10 single point of a molecule in the DFT code, with a search for lower electronic states, 2 runs (2 to 11 atoms): 20 to 65 s each on 8 vCPUs (AMD EPYC).", "rev-vdW-DF2 single point of a molecule in the DFT code, with a search for lower electronic states, 2 runs (2 to 11 atoms): 13 to 33 s each on 8 vCPUs (AMD EPYC, Intel Xeon).", "optB88-vdW single point of a molecule in the DFT code, with a search for lower electronic states, 2 runs (2 to 11 atoms): 13 to 35 s each on 8 vCPUs (AMD EPYC, Intel Xeon).", "HSE06-D3(BJ) single point of a molecule in the DFT code, with a search for lower electronic states, 2 runs (2 to 11 atoms): 13 to 40 s each on 8 vCPUs (AMD EPYC, Intel Xeon).", "ωB97M-V single point of a molecule in the DFT code, with a search for lower electronic states, 2 runs (2 to 11 atoms): 31 to 114 s each on 8 vCPUs (AMD EPYC, Intel Xeon).", "rev-vdW-DF2 single points on 6 structures in the DFT code, with a search for lower electronic states, 2 runs (128 atoms): 467 to 536 s each on 16 vCPUs (AMD EPYC).", "optB88-vdW single points on 6 structures in the DFT code, with a search for lower electronic states, 2 runs (128 atoms): 527 to 564 s each on 16 vCPUs (AMD EPYC).", "HSE06-D3(BJ) single points on 6 structures in the DFT code, with a search for lower electronic states, 2 runs (128 atoms): 132 to 144 s each on one H200.", "ωB97M-V single points on 6 structures in the DFT code, with a search for lower electronic states, 2 runs (128 atoms): 305 s each on one H200.", "rev-vdW-DF2 single points on 4 structures in the DFT code, with a search for lower electronic states (128 atoms): 330 s on 16 vCPUs (AMD EPYC).", "optB88-vdW single points on 4 structures in the DFT code, with a search for lower electronic states (128 atoms): 329 s on 16 vCPUs (AMD EPYC).", "HSE06-D3(BJ) single points on 4 structures in the DFT code, with a search for lower electronic states (128 atoms): 83 s on one H200.", "ωB97M-V single points on 4 structures in the DFT code, with a search for lower electronic states (128 atoms): 215 s on one H200.", "r²SCAN+rVV10 force constants by finite differences in the DFT code, 17 runs (23 to 128 atoms): 164 to 2,443 s each on 16 vCPUs (AMD EPYC, Intel Xeon).", "r²SCAN+rVV10 force constants by finite differences in the DFT code (2 atoms): 71 s on 8 vCPUs (Intel Xeon)."]}